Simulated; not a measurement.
{"formula": "C8H14MgN4O8", "space_group": "P2_1/c", "property": "spin–orbit splittings at the band edges", "method": {"name": "r²SCAN with spin–orbit coupling", "program": "dft", "known_error": "In our tests on 11 semiconductors with no atom heavier than tellurium, r²SCAN's split-off energies were typically 5% under the measured ones (in Carrier and Wei, arXiv:cond-mat/0403409), while its gaps are usually too narrow, and its spin splittings have had only one test against measurement (Sakano et al., arXiv:1205.3005)."}, "notes": ["The bands, and so the gap, were made self-consistent with spin–orbit coupling, with no atom moved.", "The crystal has an inversion, which with time reversal keeps every level twofold, so no band's spins are split.", "Coordinates of k are in the reciprocal axes of the conventional cell.", "The remaining notes are on the crystal's structure and ground state.", "In a crystal of molecules, the gap in r²SCAN+rVV10 was typically 35 to 45% narrower than by G₀W₀ in our tests."], "structure": {"cell": {"a": 5.098, "b": 13.937, "c": 8.78, "beta": 100.55}, "sites": [["Mg", "2a", 0, 0, 0], ["C", "4e", 0.0965, 0.1641, 0.5753], ["C", "4e", 0.2532, 0.203, 0.9624], ["C", "4e", 0.4332, 0.2385, 0.4015], ["C", "4e", 0.4383, 0.1402, 0.4276], ["O", "4e", 0.0962, 0.5875, 0.3322], ["O", "4e", 0.2394, 0.1124, 0.9413], ["O", "4e", 0.3232, 0.5495, 0.6602], ["O", "4e", 0.4144, 0.5789, 0.1238], ["N", "4e", 0.0816, 0.244, 0.0493], ["N", "4e", 0.2649, 0.1059, 0.5193], ["H", "4e", -0.0299, 0.1311, 0.6478], ["H", "4e", 0.0568, 0.6541, 0.3631], ["H", "4e", 0.2213, 0.5909, 0.2599], ["H", "4e", 0.2838, 0.0344, 0.5487], ["H", "4e", 0.3927, 0.5005, 0.7365], ["H", "4e", 0.4813, 0.5719, 0.6195], ["H", "4e", 0.4324, 0.7307, 0.6673]], "relaxed_in": "r²SCAN+rVV10", "starting_structure": "a measured one from the Crystallography Open Database"}, "values": {"r²SCAN_gap_without_the_coupling_eV": 4.09, "r²SCAN_gap_with_the_coupling_eV": 4.09, "valence_top_at": "Γ", "conduction_bottom_at": "near k = (0.46, 0, 0.33)", "valence_spin_splitting_meV": 0, "valence_spin_splitting_coefficient_α_eV_Å": 0, "conduction_spin_splitting_meV": 0, "conduction_spin_splitting_coefficient_α_eV_Å": 0}, "ground_state": {"method": "r²SCAN+rVV10", "program": "dft", "energy_above_hull_meV_per_atom": 115, "magnetic_order": "none"}, "notes_on_the_results": {"notes": ["Without the coupling, neither edge is a threefold level that lies clear of the other bands, so no split-off energy is given.", "The remaining notes are on the crystal's structure and ground state.", "Its volume ends 6% smaller than in the measured structure from which it began. The calculation leaves out thermal and zero-point expansion."]}, "run_times": {"this_property": ["r²SCAN single point, 2 runs (70 atoms): 5 s (16 k-points) and 14 s (72 k-points) on 16 vCPUs (AMD EPYC).", "r²SCAN single point with band energies, 2 runs (70 atoms, 16 k-points): 11 s (bands at 35 k-points) and 21 s (bands at 93 k-points) on 16 vCPUs (AMD EPYC).", "r²SCAN+SOC single point with band energies (70 atoms, 16 k-points, with a search for the band edges over many further k-points): 40 s on 16 vCPUs (Intel Xeon).", "Together these used 24 vCPU-minutes."]}}